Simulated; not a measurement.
{"formula": "Ti2Ni2Ir2ZnAl", "space_group": "P-4m2", "property": "orbital make-up of the electronic states", "method": {"name": "r²SCAN, with Löwdin's projections of the states", "program": "our DFT code", "known_error": "In our tests on 61 crystals, our DFT code and VASP agreed within 0.05 eV on a centre and 1 point on a share nine times in ten, but another choice of orbitals often changes a share by 10 to 60% of itself, and typically moves a centre by 0.1 eV, or by 0.3 for an early metal's d and 0.7 for a metal's p."}, "notes": ["Our DFT code projects the states on free atoms' orbitals, made orthogonal by Löwdin's method, and our own script averages over energy, so counts and shares are approximate.", "A shell's centre is the mean energy of the middle 80% of its filled states, over all its element's atoms, and its marks are the means around their 10% and 90% points. Its count includes its share of the bonds, so a formally empty shell has one too.", "In our tests against measurement (in arXiv:1505.05245 and arXiv:2007.11150), r²SCAN put the d states of Zn and Cd 1.6 to 3.2 eV too high.", "Energies are from the Fermi level, and states are counted down to −12 eV, or −17 for Ti 3d, Zn 3d and Al 3p. A shell may have gaps between its marks, so its centre is a mean and needn't be a level. Weight in a distant band can pull a mark far out, and the centre too.", "Densities of states are of both spins, and are converged to about 5%, except beside narrow peaks and in dips. Those at the Fermi level are averaged over about 0.1 eV, so beside a steep edge they take in its tail.", "The rest of the states lies in shells that aren't named, such as most elements' outer s, or in no orbital, as between the atoms. Most metals' empty p shells aren't projected on, so their neighbours' counts and shares take in part of that weight.", "These states are calculated without spin–orbit coupling, which would split Ir 5d."], "caution": "The crystal's structure or ground state is in some doubt; see the notes after the results.", "structure": {"cell": {"a": 3.962, "c": 6.818}, "sites": [["Ti", "1a", 0, 0, 0], ["Ti", "1c", 0.5, 0.5, 0.5], ["Ni", "2g", 0, 0.5, 0.2488], ["Ir", "2g", 0, 0.5, 0.7437], ["Zn", "1b", 0.5, 0.5, 0], ["Al", "1d", 0, 0, 0.5]], "relaxed_in": "r²SCAN", "starting_structure": "a calculated one from the Open Quantum Materials Database"}, "values": {"filled_shells": {"Ti 3d": {"electrons_per_atom": 2.9, "centre_eV": -2.78, "lower_mark_eV": -5.6, "upper_mark_eV": -0.6}, "Ni 3d": {"electrons_per_atom": 8.9, "centre_eV": -2.3, "lower_mark_eV": -3.9, "upper_mark_eV": -1.4}, "Ir 5d": {"electrons_per_atom": 8.1, "centre_eV": -3.53, "lower_mark_eV": -5.5, "upper_mark_eV": -1.6}, "Zn 3d": {"electrons_per_atom": 9.9, "centre_eV": -7.49, "lower_mark_eV": -7.6, "upper_mark_eV": -6.7}, "Al 3p": {"electrons_per_atom": 2.5, "centre_eV": -4.11, "lower_mark_eV": -6.8, "upper_mark_eV": -0.9}}, "states_at_the_fermi_level_per_eV_per_atom": 0.49, "mean_states_per_eV_per_atom_in_ranges_from_the_fermi_level": {"−1.5 to 0 eV": 0.51, "−0.3 to 0 eV": 0.37, "0 to 0.3 eV": 0.6, "0 to 1.5 eV": 0.62}, "shares_at_the_fermi_level_percent": {"Ti 3d": 39, "Ni 3d": 26, "Ir 5d": 14, "Al 3p": 7, "the rest": 14}, "states_at_the_fermi_level_per_eV_per_atom_of_its_element": {"Ti 3d": 0.76, "Ni 3d": 0.51, "Ir 5d": 0.27, "Zn 3d": 0.011, "Al 3p": 0.26}}, "ground_state": {"method": "r²SCAN", "program": "our DFT code", "energy_above_hull_meV_per_atom": 11, "magnetic_order": "none"}, "notes_on_the_results": {"notes": ["Within 1.5 eV of the Fermi level the density of states, per eV and atom and averaged over about 0.1 eV, is highest (1.51) at the upper end of that range. Within 1.5 eV of the Fermi level it is lowest (0.17) at +0.95 eV.", "The remaining notes are on the crystal's structure and ground state.", "The crystal's relaxation moved far from the starting structure."]}, "run_times": {"this_property": ["Our DFT code, r²SCAN single point with density of states (8 atoms, 405 k-points, 2,890-point k-mesh for the density of states): 20 s on 16 vCPUs (AMD EPYC)."]}}